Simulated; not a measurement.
{"step": "Ta(CH3)3Cl2* → Ta(CH3)3Cl* + Cl*", "covered_by": "Al*, 24 in the cell, or 17.2 a nm²", "face": "Al₃Ta(110)", "about": "Part of a network of reactions for the thermal atomic layer deposition of Al3Ta on itself. The slab was cut from the crystal at rev-vdW-DF2's lattice (a = 3.846, c = 8.550 Å), and is 8.1 Å thick, with its lowest 57% of atoms held and Al outermost. In rev-vdW-DF2 it had the lowest surface energy of 23 endings of 9 low-index faces that aren't polar, each in its smallest cell, at chemical potentials midway between those of the film's equilibria with its two neighbouring solids. In rev-vdW-DF2's tests of this slab with Cl, CO and an adatom, a finer k-mesh than the energies' moved an energy of adsorption by up to 0.01 eV (0.7%), a wider cell (where the site was the same) by 0.01 eV (0.6%), and more held layers by 0.04 eV (2.3%), where the percentages are of those energies' mean size.", "method": "Plane-wave PAW DFT in our DFT code. rev-vdW-DF2 made the structures and vibrations, from starts that learned potentials proposed, and r²SCAN+rVV10, optB88-vdW and RPBE are single points on those structures. optB88-vdW is close kin to rev-vdW-DF2, so their agreement shows little. RPBE has no dispersion, so it binds large fragments too weakly, to the slab and to each other. A star marks what is adsorbed. Energies are electronic, with no zero-point energy unless they say so. PET-MAD ran with D3 dispersion. The slab is Al66Ta18, with its lowest 48 atoms held, in a cell of 1.40 nm² by 30 Å, with a dipole correction. Its k-mesh is 2×2 shifted for structures and 3×3 for energies, which are extrapolated from a Gaussian smearing of 0.2 eV. Each energy had a search for lower electronic states. rev-vdW-DF2's also tested for a magnet, and the other methods have spin only where it found one. In a bond or a structure the slab's atoms are marked (s) and the layer's (l), and z is from the slab's highest atom under the layer alone. Atoms count as bonded within 1.22 times the sum of their covalent radii plus 0.1 Å, and hollows of different stacking aren't told apart. Wavenumbers are with the slab held still, so by the reduced mass the stretch of a bond to one of its atoms is too low, by up to about half where that atom is much the lighter. The layer is held still too, so the stretch of a heavy atom's bond to one of its light atoms can be several times too low. The layer serves as the surface. Its atoms stay near their places in the lowest arrangement found in which all touch the slab, and none of the slab's moves by over about 1.8 Å. Each energy is taken against that layer alone. Whatever the equation names is added to the whole layer. Whether such a layer would form, or last at a process's temperature, isn't tested here. Each reactant and product is at its lowest found, in a cell of its own with the whole layer. But Ta(CH3)3Cl2* was sought by landing the free molecule, so a lower form may lie behind a barrier. A path may pass through such a form, and the values still count from the given one.", "the_layer_alone_in_rev-vdW-DF2": {"copies_by_their_bonds": {"Al to 1 Al": 12, "Al to 5 Al": 6, "Al to 4 Al and 1 Ta": 6}, "contacts_of_bonding_length_between_copies": {"Al–Al": 72}}, "search": "The learned potential PET-MAD began 18 scans and 40 guesses with the bonds half made, and refined the lowest. DFT tried 2 of its lowest paths, and a lower one may exist. Moves between sites are taken to be faster than the step.", "known_errors": ["Against 15 barriers of small molecules on Ru, Rh, Ir and NiAl, derived from measurements (three are those of functionals that match molecular beams, one of them RPBE), the mean absolute error was 0.41 eV (46% of the mean size) in rev-vdW-DF2, 0.50 (55%) in r²SCAN+rVV10, 0.35 (39%) in optB88-vdW and 0.16 (18%) in RPBE. On average rev-vdW-DF2 put the 7 from the gas 0.56 eV (77%) too low, the 5 splittings on the surface 0.29 eV (31%) too low and the 3 recombinations 0.28 eV (22%) too high. In rev-vdW-DF2, 29 differences between them of over 0.2 eV (0.87 on average) were 58% off, and 86% had the right sign. So rev-vdW-DF2 missed our pass mark (0.2 eV and 25%, with differences under 50% off and 85% right in sign). RPBE met it. Trends between faces are barely tested. No measured case had a halogen, a precursor or a large ligand, or was on Mo or a silicide.", "In all 26 whole reactions that were checked against tabulated enthalpies (of metal halides, carbonyls and RuO₄), all four methods put the way from the gaseous precursor to the film too far uphill, by a mean 1.6 to 1.9 eV a molecule (47% to 57% of the mean size). Their spread doesn't show this error, and how it's shared among the steps is unknown.", "That check is of clean faces. Among spectators only two values were checked, water's binding among O on Ru and CO's barrier to burning among O on Rh (with 0.44 of a layer, against the measured 0.5), and the mean absolute error was 0.18 eV (20% of the mean size) in rev-vdW-DF2, 0.33 (37%) in r²SCAN+rVV10, 0.18 (21%) in optB88-vdW and 0.27 (30%) in RPBE. These are too few for a pass.", "A lower arrangement may exist. A fragment that is no step's reactant has seldom had such a start.", "Of 161 random states and tops on covered faces, a search twice as long from another seed found one lower by over 0.1 eV for 29 (18%), by 1.12 eV at most, and only a higher one for 25. It found one for 1 of the 2 that had none.", "In 14 random cases with no spin in the narrower cells, VASP's r²SCAN+rVV10 gave the saddles' heights over their two ends within 0.008 eV of this program's on average (1.0% of their mean size), and 0.04 eV at worst."], "outcome": "The top is a saddle that was converged on DFT's forces, with a negative curvature along its mode. DFT relaxations from its two sides gave the structures before and after it. Those could stop at 0.05 eV/Å, so either may be a shelf and no true minimum.", "top_above_the_reactants_eV": {"covered": {"rev-vdW-DF2": 0.32, "r²SCAN+rVV10": 0.37, "optB88-vdW": 0.32, "RPBE": 0.7, "range": "0.38 eV, 89% of their mean size (0.05 eV without RPBE)"}, "clean": {"rev-vdW-DF2": 0.26, "r²SCAN+rVV10": 0.36, "optB88-vdW": 0.23, "RPBE": 0.6}}, "top_above_the_free_molecule_eV": {"covered": {"rev-vdW-DF2": -0.18, "r²SCAN+rVV10": -0.1, "optB88-vdW": -0.29, "RPBE": 0.97, "range": "1.26 eV, 327% of their mean size (0.19 eV without RPBE)", "signs": "differ, but only by RPBE's"}, "clean": {"rev-vdW-DF2": -0.31, "r²SCAN+rVV10": -0.21, "optB88-vdW": -0.43, "RPBE": 0.79}}, "rise_of_the_top_from_the_clean_face_eV": {"rev-vdW-DF2": 0.13, "r²SCAN+rVV10": 0.1, "optB88-vdW": 0.14, "RPBE": 0.18, "range": "0.08 eV, 58% of their mean size (0.04 eV without RPBE)", "signs": "agree"}, "rates": {"about": "By transition-state theory, at kT/h over the highest in free energy of the top and the two sides, with no tunnelling, diffusion or count of equivalent paths. Where two fragments meet, a constant is per site, and is to be multiplied by both coverages. The adsorbate's atoms vibrate harmonically on a rigid slab, with imaginary modes and those under 50 cm⁻¹ raised to that, which understates the entropy of what is loosely bound. They leave out the layer's own vibrations and the entropy of its arrangements. The products apart have no energy here, so no rise to them is counted.", "°C": [200, 300, 400], "forward": {"rev-vdW-DF2_zero_point_change_to_the_top_eV": -0.05, "rev-vdW-DF2_prefactor_over_the_top_at_300_°C_per_s": "1.8e+12", "log10_rate_constant_per_s": {"rev-vdW-DF2": [9.3, 9.9, 10.3], "r²SCAN+rVV10": [8.8, 9.4, 9.9], "optB88-vdW": [9.4, 9.9, 10.3], "RPBE": [5.3, 6.6, 7.4], "range": [4.1, 3.3, 2.9], "range_without_RPBE": [0.6, 0.5, 0.4]}}, "from_the_gas": {"about": "Of an ideal gas that is trapped at every collision, and then either leaves or takes this step, on 15 sites a nm².", "collisions_per_site_and_s_at_10_Pa": [4700.0, 4300.0, 3900.0], "log10_chance_per_collision": {"rev-vdW-DF2": [-3.1, -3.3, -3.5], "r²SCAN+rVV10": [-3.9, -4.0, -4.0], "optB88-vdW": [-1.9, -2.3, -2.6], "RPBE": [-15.3, -13.4, -12.0], "range": [13.4, 11.1, 9.4], "range_without_RPBE": [2.0, 1.7, 1.4]}}}, "in_rev-vdW-DF2": {"apart": {"Ta(CH3)3Cl2*": "no bond to the slab", "Cl*": "Cl to 2 Al"}, "along_the_path": {"before": {"eV_against_the_top_on_the_structures_mesh": -0.21, "parting_Ta1–Cl14_Å": 2.5, "bonded": "Ta to 1 Al; Cl to 1 Al"}, "top": {"eV_against_the_top_on_the_structures_mesh": 0.0, "parting_Ta1–Cl14_Å": 3.28, "bonded": "Ta to 1 Al; Cl to 1 Al"}, "after": {"eV_against_the_top_on_the_structures_mesh": -0.24, "parting_Ta1–Cl14_Å": 4.65, "bonded": "Ta to 2 Al; Cl to 1 Al"}}, "at_the_top": {"bonds_to_the_slab_Å": {"Ta1–Al(l)": [2.93], "Cl14–Al(l)": [2.23]}, "own_bonds_Å": {"Ta1–C2": 2.16, "Ta1–C6": 2.14, "Ta1–C10": 2.14, "Ta1–Cl15": 2.29}, "bader_charge_e": -0.74, "bader_charges_e": {"Ta1": 1.97, "C2": -0.48, "C6": -0.48, "C10": -0.45, "Cl14": -0.81, "Cl15": -0.57}, "work_function_eV": {"the_layer_alone": 4.35, "with_it": 4.23}, "wavenumbers_cm-1": "46i 26 33 40 57 59 83 91 100 128 147 152 177 189 228 230 264 365 442 460 470 506 531 545 577 578 695 1122 1127 1149 1332 1348 1354 1358 1364 1370 2812 2864 2892 2913 2922 2980 3014 3027 3035", "structure_Å": "Ta1 0.00 0.00 5.75; C2 -0.02 -2.12 5.33; H3 0.94 -2.59 5.07; H4 -0.77 -2.38 4.56; H5 -0.38 -2.55 6.29; C6 1.05 1.82 5.33; H7 2.00 1.90 4.81; H8 1.16 2.28 6.34; H9 0.29 2.44 4.80; C10 0.91 -0.36 7.65; H11 0.21 -1.00 8.22; H12 1.90 -0.83 7.64; H13 0.98 0.60 8.19; Cl14 3.14 -0.77 5.21; Cl15 -2.13 0.67 6.25; Al(l) 0.46 -0.13 2.86; Al(l) 3.27 -0.31 3.03"}}, "notes": ["Ta(CH3)3Cl2* is bound differently on the clean face (Cl to 1 Al), so the two faces' values are of unlike states.", "Ta(CH3)3Cl2* is taken as it lands from the gas, with no full bond from its Ta to the slab. A form with one may be much lower, and may be the one in which it lands on another face.", "In RPBE the reactant lies above the free molecule at this structure, so barriers and rates from that state mean little there."], "run_times": ["a search for a fragment's layers with the learned potential PET-MAD (114 atoms): 2,377 s on 16 vCPUs (AMD EPYC).", "anneals by molecular dynamics, and relaxations with a learned potential, and not DFT (108 atoms): 143 s on one shared H100.", "relaxations with a learned potential, and not DFT (108 atoms): 1 s on one shared H100.", "rev-vdW-DF2 relaxation of a slab in our DFT code, 2 runs (108 atoms): 58 to 69 s each on 16 vCPUs (AMD EPYC).", "rev-vdW-DF2 single point on a slab in our DFT code, with a search for lower electronic states, 4 runs (108 to 123 atoms): 59 to 794 s each on 16 vCPUs (AMD EPYC, Intel Xeon).", "a search for a fragment's poses with the learned potential PET-MAD (123 atoms): 991 s on 16 vCPUs (Intel Xeon).", "a search for a step's saddles with the learned potential PET-MAD (123 atoms): 3,037 s on 16 vCPUs (Intel Xeon).", "rev-vdW-DF2 search for a saddle and its ends in our DFT code, with the learned potential PET-MAD choosing the steps (123 atoms): 1,271 s on 16 vCPUs (Intel Xeon).", "r²SCAN+rVV10 single point on a slab in our DFT code, with a search for lower electronic states, 2 runs (108 to 123 atoms): 243 to 368 s each on 16 vCPUs (AMD EPYC, Intel Xeon).", "optB88-vdW single point on a slab in our DFT code, with a search for lower electronic states, 2 runs (108 to 123 atoms): 53 to 63 s each on 16 vCPUs (AMD EPYC).", "RPBE single point on a slab in our DFT code, with a search for lower electronic states, 2 runs (108 to 123 atoms): 61 to 85 s each on 16 vCPUs (Intel Xeon).", "rev-vdW-DF2 force constants of an adsorbate by finite differences in our DFT code, 3 runs (123 atoms): 702 to 1,732 s each on 16 vCPUs (Intel Xeon)."]}